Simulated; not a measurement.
{"formula": "Al(SO4)(OH)", "space_group": "C2/c", "property": "phonon spectrum", "method": {"name": "harmonic phonons by finite displacements in r²SCAN", "program": "Our DFT code for the forces and phonopy 4.13 for the interpolation, with our own scripts for the force constants and sums", "known_error": "In our tests of r²SCAN, 11 of 136 crystals with a measured structure had an imaginary mode, and in 7 crystals whose lowest mode was at 20i to 73i cm⁻¹, VASP's lay within 9 cm⁻¹ of it."}, "notes": ["The force constants are from frozen waves at 10 distinct wavevectors, on a superlattice that is at least 14 Å across.", "The LO–TO splitting is from Born charges and ε∞ found by perturbation theory in our DFT code with r²SCAN.", "The optical frequencies at Γ are without the shift of the longitudinal modes.", "The zone's boundary is listed only where a wave doubles the cell.", "The dispersion's lines are in the reciprocal axes of the conventional cell, and run from Γ up to the wave that doubles the primitive cell. A point with * is interpolated, which is least sure for the lowest branches, and can make a real mode imaginary. At ζ = 0 the longitudinal modes have their shift for that direction. A mode with * that lies below the lowest calculated one may be the interpolation's own error.", "A negative frequency is an imaginary one.", "Wavevectors q are in the reciprocal axes of the conventional cell.", "The remaining notes are on the crystal's structure and ground state.", "The gap in r²SCAN is typically 20 to 30% too narrow, by our tests."], "caution": "Some of these results are doubtful; see the notes after them.", "structure": {"cell": {"a": 7.116, "b": 7.056, "c": 7.016, "beta": 119.27}, "sites": [["Al", "4a", 0, 0, 0], ["H", "4e", 0, 0.2222, 0.25], ["S", "4e", 0, 0.6234, 0.25], ["O", "4e", 0, 0.0853, 0.25], ["O", "8f", 0.0021, 0.2562, 0.5791], ["O", "8f", 0.1881, 0.502, 0.8457]], "relaxed_in": "r²SCAN", "starting_structure": "a calculated one from the Materials Project"}, "values": {"has_imaginary_modes": true, "most_imaginary_frequency_cm-1": -71, "most_imaginary_at": "q = (0, 1/2, 0)", "highest_frequency_cm-1": 3755, "optical_frequencies_at_gamma_cm-1": [79, 126, 148, 154, 163, 193, 223, 233, 252, 269, 302, 321, 322, 325, 356, 367, 397, 404, 406, 423, 430, 490, 518, 540, 590, 594, 597, 616, 660, 665, 666, 676, 692, 1076, 1085, 1087, 1096, 1139, 1142, 1179, 1185, 1204, 1236, 3737, 3739], "highest_longitudinal_frequency_at_gamma_cm-1": 3755, "frequencies_at_zone_boundary_cm-1": {"q = (1/2, 1/2, 1/2)": [-17, 75, 117, 121, 161, 170, 188, 213, 217, 218, 230, 255, 274, 288, 294, 321, 324, 361, 382, 398, 406, 412, 442, 461, 491, 495, 524, 537, 582, 601, 659, 666, 674, 678, 684, 688, 1082, 1082, 1105, 1121, 1132, 1166, 1185, 1196, 1227, 1281, 3738, 3747], "q = (1, 0, 1/2)": [48, 48, 157, 157, 193, 193, 208, 208, 220, 220, 248, 248, 262, 262, 315, 315, 352, 352, 382, 382, 406, 406, 438, 438, 500, 500, 537, 537, 595, 595, 646, 646, 667, 667, 696, 696, 1079, 1079, 1119, 1119, 1145, 1145, 1198, 1198, 1248, 1248, 3742, 3742], "q = (1, 0, 0)": [53, 67, 151, 154, 181, 181, 183, 193, 204, 222, 228, 245, 260, 299, 312, 324, 333, 369, 373, 375, 398, 417, 426, 430, 491, 531, 535, 568, 601, 608, 629, 656, 662, 665, 688, 699, 1076, 1080, 1082, 1093, 1139, 1197, 1203, 1208, 1234, 1240, 3739, 3746], "q = (1/2, 1/2, 0)": [67, 84, 119, 120, 137, 164, 176, 190, 204, 212, 242, 274, 278, 286, 299, 330, 331, 358, 364, 365, 402, 410, 423, 453, 510, 533, 546, 588, 588, 597, 638, 647, 668, 674, 692, 702, 1077, 1078, 1092, 1099, 1146, 1174, 1176, 1194, 1218, 1295, 3741, 3742], "q = (0, 0, 1/2)": [94, 94, 122, 122, 133, 133, 177, 177, 208, 208, 222, 222, 265, 265, 309, 309, 360, 360, 395, 395, 426, 426, 462, 462, 495, 495, 530, 530, 592, 592, 652, 652, 677, 677, 693, 693, 1085, 1085, 1120, 1120, 1141, 1141, 1197, 1197, 1249, 1249, 3738, 3738]}, "dispersion_cm-1": {"(ζ, 0, 0)": {"ζ = 0": [0, 0, 0, 79, 126, 153, 157, 163, 194, 223, 233, 254, 269, 303, 321, 322, 325, 367, 397, 404, 406, 423, 430, 490, 518, 540, 567, 592, 594, 597, 616, 660, 665, 667, 676, 692, 1077, 1085, 1087, 1096, 1139, 1142, 1185, 1203, 1236, 1295, 3737, 3739], "ζ = 1/2": [-62, 106, 113, 147, 168, 169, 188, 197, 216, 216, 236, 251, 264, 274, 294, 324, 333, 342, 369, 400, 407, 418, 452, 469, 478, 529, 534, 588, 598, 598, 624, 661, 663, 678, 680, 695, 1078, 1081, 1087, 1099, 1157, 1170, 1176, 1203, 1226, 1278, 3739, 3740], "ζ = 7/12*": [-66, 118, 128, 145, 170, 180, 188, 195, 219, 224, 234, 253, 260, 273, 295, 321, 330, 349, 370, 392, 407, 414, 450, 465, 468, 530, 533, 586, 600, 600, 625, 659, 662, 678, 681, 696, 1078, 1080, 1085, 1098, 1164, 1167, 1180, 1203, 1227, 1272, 3739, 3742], "ζ = 1": [53, 67, 151, 154, 181, 181, 183, 193, 204, 222, 228, 245, 260, 299, 312, 324, 333, 369, 373, 375, 398, 417, 426, 430, 491, 531, 535, 568, 601, 608, 629, 656, 662, 665, 688, 699, 1076, 1080, 1082, 1093, 1139, 1197, 1203, 1208, 1234, 1240, 3739, 3746]}, "(0, ζ, 0)": {"ζ = 0": [0, 0, 0, 79, 126, 148, 153, 163, 193, 223, 233, 252, 269, 302, 322, 324, 349, 356, 367, 397, 404, 406, 429, 430, 518, 528, 555, 590, 594, 597, 652, 660, 665, 667, 687, 692, 1076, 1085, 1092, 1096, 1139, 1142, 1179, 1204, 1236, 1292, 3737, 3755], "ζ = 1/2": [-71, 93, 99, 110, 144, 174, 183, 185, 198, 219, 242, 265, 265, 296, 314, 319, 340, 343, 385, 389, 401, 418, 420, 434, 484, 531, 546, 578, 595, 605, 635, 641, 674, 677, 686, 702, 1077, 1082, 1086, 1095, 1135, 1170, 1188, 1216, 1227, 1275, 3739, 3751], "ζ = 7/12*": [-73, 102, 111, 120, 158, 174, 181, 185, 208, 216, 242, 259, 264, 297, 317, 317, 340, 341, 383, 390, 400, 417, 422, 434, 482, 531, 543, 576, 596, 606, 631, 641, 674, 676, 686, 702, 1078, 1080, 1085, 1094, 1135, 1177, 1191, 1215, 1228, 1269, 3739, 3750], "ζ = 1": [53, 67, 151, 154, 181, 181, 183, 193, 204, 222, 228, 245, 260, 299, 312, 324, 333, 369, 373, 375, 398, 417, 426, 430, 491, 531, 535, 568, 601, 608, 629, 656, 662, 665, 688, 699, 1076, 1080, 1082, 1093, 1139, 1197, 1203, 1208, 1234, 1240, 3739, 3746]}, "(0, 0, ζ)": {"ζ = 0": [0, 0, 0, 79, 126, 151, 153, 163, 193, 223, 233, 253, 269, 314, 321, 322, 325, 360, 397, 404, 406, 423, 430, 448, 490, 518, 540, 591, 594, 597, 616, 660, 666, 667, 676, 733, 1085, 1087, 1096, 1139, 1140, 1142, 1185, 1203, 1236, 1260, 3737, 3739], "ζ = 1/4*": [51, 67, 89, 108, 135, 139, 166, 169, 191, 220, 230, 231, 270, 293, 307, 320, 344, 359, 397, 401, 423, 425, 443, 452, 481, 522, 537, 554, 590, 596, 644, 655, 666, 672, 679, 722, 1085, 1086, 1105, 1135, 1140, 1140, 1188, 1203, 1240, 1257, 3737, 3739], "ζ = 1/2": [94, 94, 122, 122, 133, 133, 177, 177, 208, 208, 222, 222, 265, 265, 309, 309, 360, 360, 395, 395, 426, 426, 462, 462, 495, 495, 530, 530, 592, 592, 652, 652, 677, 677, 693, 693, 1085, 1085, 1120, 1120, 1141, 1141, 1197, 1197, 1249, 1249, 3738, 3738]}}, "density_of_states": {"bin_width_cm-1": 200, "percent_of_modes": [16, 25, 20, 14, 0, 15, 6, 0, 0, 0, 0, 0, 0, 0, 0, 0, 0, 0, 4], "percent_imaginary": 0.7}, "mean_frequency_cm-1": null, "zero_point_energy_meV_per_atom": null, "vibrational_entropy_J_per_K_mol_atoms": null, "isochoric_heat_capacity_J_per_K_mol_atoms": null}, "ground_state": {"method": "r²SCAN", "program": "our DFT code", "energy_above_hull_meV_per_atom": 0, "magnetic_order": "none"}, "notes_on_the_results": {"notes": ["There are imaginary modes at 3 of the 10 wavevectors that were calculated. The lowest calculated mode is 71i cm⁻¹ at q = (0, 1/2, 0). It has 60% of its kinetic energy on O and 33% on H. H moves furthest. So the crystal would distort at 0 K, unless zero-point motion prevents it. Heat can make such a structure stable, which harmonic phonons can't show.", "The sums over the modes don't count as values, since they need every mode to be real. With every imaginary mode, which is 0.7% of all, taken as a real one of the same size, the sums over the zone give a mean frequency of 681 cm⁻¹, a zero-point energy of 126.7 meV per atom, and at 298 K an entropy of 13.5 and a heat capacity of 14.5 J/(K·mol of atoms). The lowest gap in the spectrum runs from 608 to 616 cm⁻¹."]}, "run_times": {"this_property": ["Our DFT code, r²SCAN single point, 31 runs (16 atoms, 96 k-points): 11 to 21 s each on 4 vCPUs (Intel Xeon), summing to 8.7 min.", "Our DFT code, r²SCAN single point, 141 runs: from 6 s (32 atoms, 48 k-points) to 31 s (64 atoms, 24 k-points) on 16 vCPUs, summing to 34 min.", "Our DFT code, r²SCAN DFPT permittivity and Born charges with their ground state (16 atoms, 64 k-points, further k-points of its own for the field's response): 10 s on 16 vCPUs (AMD EPYC).", "phonopy, phonon spectrum and thermal properties from given force constants (16 atoms): 5 s on 4 vCPUs (AMD EPYC).", "phonopy, phonon density of states from given force constants (16 atoms): 3 s on 4 vCPUs (AMD EPYC).", "phonopy, phonon dispersion from given force constants (16 atoms): 2 s on 4 vCPUs (AMD EPYC).", "Together these used 9.7 vCPU-hours."]}}